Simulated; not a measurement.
{"formula": "LiMn3S4F2", "space_group": "P-3m1", "property": "band gap", "method": {"name": "HSE06, without phonons or spin–orbit coupling", "program": "dft", "known_error": "In our tests HSE06 and r²SCAN disagreed on which magnets are half-metals, as on Co₂MnSi and Co₂FeSi, and we have no test of one spin's gap against measurement."}, "notes": ["HSE06 exaggerates a metal's splitting of the spins, and can make a half-metal of one that really has no such gap, or no moments.", "The calculation keeps the crystal's symmetry, so it could miss a gap that needs orbitals or charges to order, or atoms to pair.", "The remaining notes are on the crystal's structure and ground state.", "Without a U, r²SCAN+rVV10 can turn an insulating sulfide or selenide with moments into a metal, as r²SCAN did GaV₄S₈ in our tests, though most such metals had no gap in HSE06 either.", "r²SCAN+rVV10 can give a metal moments that are too large, or that the real one lacks, and can choose the wrong order."], "caution": "The crystal's structure or ground state is in some doubt; see the notes after the results.", "values": {"band_gap_eV": 0.0, "gap_of_one_spin_eV": 2.03}, "structure": {"cell": {"a": 3.396, "c": 15.837}, "sites": [["Li", "1a", 0, 0, 0], ["Mn", "1b", 0, 0, 0.5], ["Mn", "2c", 0, 0, 0.197], ["S", "2d", "1/3", "2/3", 0.1055], ["S", "2d", "1/3", "2/3", 0.4185], ["F", "2d", "1/3", "2/3", 0.7438]], "relaxed_in": "r²SCAN+rVV10", "starting_structure": "a calculated one, made by putting other elements into a structure from the Materials Project or the Crystallography Open Database and relaxing it with the learned potential PET-OMat"}, "ground_state": {"method": "r²SCAN+rVV10", "program": "dft", "energy_above_hull_meV_per_atom": 176, "band_gap_eV": 0.0, "magnetic_order": "ferromagnetic", "kind_of_order_is_decided_in_this_method": false}, "notes_on_the_results": {"notes": ["It is a half-metal in HSE06: the minority spin has a gap of 2.03 eV, with the Fermi level about 0.7 eV above the gap's lower edge.", "In r²SCAN+rVV10 it is a half-metal too.", "The remaining notes are on the crystal's structure and ground state.", "The crystal's relaxation moved far from the starting structure.", "The magnetic order is undecided, since the lowest states are too close to rank with confidence.", "The Mn ions lie on a symmetry axis and, by a rough count from the net moment, may have their d level partly filled, and no run started from a Jahn–Teller distortion that alternates from ion to ion. So r²SCAN+rVV10 could have missed a gap that needs such a distortion, or an order of the orbitals or charges."]}, "run_times": {"this_property": ["HSE06 single point with band energies, 2 runs (10 atoms, 144 k-points, bands at 4 k-points, spin-polarised): 52 to 54 s each on 16 vCPUs (AMD EPYC).", "PBEsol+U single point, 6 runs (10 atoms, 25 k-points, spin-polarised): 5 to 6 s each on 4 vCPUs, summing to 34 s.", "PBEsol+U search for the lowest filling of the orbitals (10 atoms, 25 k-points, spin-polarised, light settings): 43 s on 4 vCPUs (Intel Xeon).", "Together these used 33 vCPU-minutes."]}}